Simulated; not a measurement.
{"formula": "Ta2Mn3Fe", "space_group": "P6_3/mmc", "property": "plasma frequency and Fermi velocity", "method": {"name": "r²SCAN", "program": "The DFT code and BoltzTraP2 26.3.1", "known_error": "In our tests on 28 metals, its plasma frequencies missed the measured ones by 13% in the median and were mostly too high, most of all in the magnets Fe and FeSn, at 1.7 and 2.6 times the measured."}, "notes": ["BoltzTraP2 interpolated the bands from 1966 irreducible k-points. The sums over the Fermi surface are at 300 K, without spin–orbit coupling, averaged over magnetic domains. The plasma frequency is Drude's, unscreened. All electrons are taken to have one mean free path λ, which isn't calculated. Correlations that make electrons heavier are left out.", "These are the figures of the magnetic order that is given, and can change much with that order.", "The remaining notes are on the crystal's structure and ground state.", "r²SCAN puts the magnetic metals Cr, Fe and Co too low in energy beside many of their compounds, so one that has been made can seem unstable, most of all where that element is among its competing phases.", "A non-collinear magnetic order, of which none was calculated, may be lower.", "r²SCAN can give a metal moments that are too large, or that the real one lacks, and can choose the wrong order."], "caution": "The crystal's structure or ground state is in some doubt; see the notes after the results.", "values": {"plasma_frequency_eV": 1.95, "rms_fermi_velocity_1e5_m_per_s": 1.62, "resistivity_times_mean_free_path_1e-16_ohm_m2": 23.0, "lowest_plasma_frequency_eV": 1.81, "highest_plasma_frequency_eV": 2.19, "resistivity_times_mean_free_path_along_best_axis_1e-16_ohm_m2": 18.7, "resistivity_times_mean_free_path_along_worst_axis_1e-16_ohm_m2": 26.1}, "structure": {"cell": {"a": 4.877, "c": 7.911}, "sites": [["Ta", "4f", "1/3", "2/3", 0.0657], ["Mn", "6h", 0.8305, 0.661, 0.25], ["Fe", "2a", 0, 0, 0]], "relaxed_in": "r²SCAN", "starting_structure": "a guess, made by putting other elements into another crystal's structure, and relaxing or resizing it with learned potentials"}, "ground_state": {"method": "r²SCAN", "program": "dft", "energy_above_hull_meV_per_atom": 24, "magnetic_order": "antiferromagnetic"}, "notes_on_the_results": {"notes": ["The plasma frequency is 1.81 eV in the ab plane and 2.19 along c, with a root mean square of 1.95. On their own k-mesh, these sums have 0.75 states per eV and atom at the Fermi level.", "The resistivity times λ is 26.1 × 10⁻¹⁶ Ω m² in the ab plane and 18.7 along c, with a harmonic mean of 23.0.", "The remaining notes are on the crystal's structure and ground state.", "In its magnetic order, a distortion strains the crystal by up to 1.1% and shifts atoms by up to 0.04 Å, which is averaged out in the structure that is given."]}, "run_times": {"this_property": ["r²SCAN single point with band energies, 22 runs (24 atoms, 280 k-points, spin-polarised): from 47 s (bands at 52 k-points) to 2.4 min (bands at 281 k-points) on 16 vCPUs (AMD EPYC), summing to 40 min.", "BoltzTraP2, band interpolation and Boltzmann transport, 5 runs (24 atoms, 26 bands): from 5 s (52 irreducible k-points) to 25 s (1,966 irreducible k-points) on 4 vCPUs (Intel Xeon), summing to 50 s.", "Together these used 11 vCPU-hours."]}}